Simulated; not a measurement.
{"material": "amorphous SiO₂/largely crystalline HfO₂ with an oxide layer of 50% Ba and 50% Sc", "family": "dipole layers between amorphous silica and largely crystalline hafnia", "design": {"dopant": "Sc", "codopant": "Ba", "share": 50}, "added_cations_1e14_per_cm2": {"Ba": 3.63, "Sc": 3.63}, "method": "Learned potentials made this structure. NEP89 quenched the two films, and PET-MAD relaxed them, and then, with every mass set to 25 u, melted the middle of the stack at 5000 K, held it at 3200 K for 4.5 ps, cooled it to 1400 K in 9 ps and then to 100 K, and relaxed it. r²SCAN at 500 eV (PAW, Γ point, dipole correction) then relaxed it for up to 12 steps, towards 0.12 eV/Å. Atoms tagged 0 stayed where the potentials put them, and those tagged 2 moved as one body. The undoped stacks' and crystalline oxides' values were calculated beforehand in the DFT code, with the same PAW files. A threshold shift is the vacuum step of a blank, which is the same stack with a layer of HfO₂, less this stack's.", "check_against_measurements": "This method missed its check: for six elements, differences between mean shifts were 0.32 V off, where 0.25 was allowed and predicting no change gives 0.44. That supports a large change's direction, and not its size. The other quantities are unchecked. No measured shift was compared for Ba. Measured with Sc alone, in other stacks: −0.05 V for a whole film of its oxide, with fixed charge taken out (Adachi et al., ECS Transactions 11(4), 157, 2007).", "limits": "There is no silicon channel, gate metal or fixed charge, and the layer was put at the interface by hand. The potentials have no explicit long-range electrostatics. PET-MAD's energies favour large dipoles more than r²SCAN's do, so it probably exaggerates differences between layers. The slab's free faces can set its gap. The melt's height is fixed by an assumed volume for each oxide, which the added thickness mostly repeats.", "note": "This is one small glass. Its step scatters from glass to glass by 0.6 to 1.2 V, depending on the layer, so only the mean of many is a prediction. A state's shares are as the DFT code divides it among the atoms, and another division would give other shares.", "zero_of_the_shifts": "The blank only adds HfO₂ to HfO₂, which should shift nothing, yet its vacuum step lies 0.26 ± 0.05 V from that of the stack with no layer, for an unknown cause. So the zero of these shifts is unsure by about that much, and those from the blank were mostly more negative than the measured ones.", "threshold_shift_of_all_cells_V": {"mean": -0.88, "standard_error": 0.081, "cells": 128, "mean_from_the_stack_with_no_layer": -0.615}, "r2SCAN": {"vacuum_step_hafnia_less_silica_eV": 0.045, "slab_gap_eV": 3.674, "highest_filled_state_shares": {"O": 0.95, "Si": 0.0, "Hf": 0.05, "Sc": 0.0, "Ba": 0.0}, "lowest_empty_state_shares": {"O": 0.47, "Si": 0.0, "Hf": 0.46, "Sc": 0.03, "Ba": 0.04}, "threshold_shift_V": -1.136, "largest_force_left_eV_per_angstrom": 0.077, "dopants": {"Ba": {"effective_coordination_number": 6.13, "oxygen_bond_angstrom": 2.812, "share_of_its_oxygens_on_Si": 0.41, "share_of_its_oxygens_on_Hf": 0.63}, "Sc": {"effective_coordination_number": 4.31, "oxygen_bond_angstrom": 2.027, "share_of_its_oxygens_on_Si": 0.5, "share_of_its_oxygens_on_Hf": 0.61}}, "Si_O_Si_bridges": 44, "oxygens_on_one_Si": 9, "O_O_bonds": 0}, "structure_from_the_learned_potentials": {"cell_angstrom": [10.5, 10.5, 29.0], "elements": "O O O Si O O Si Si O O O O O O Si O O Si Si O O O Si O O Si Si Si Si O O O Si Si O O O O O O O O O Si O Si O O O O O O Si Si Si O Si O Si O Si O O Si O Si Si O O O O O O O Hf Hf O O O Hf O O O Hf O Hf Hf O O O O Hf O Hf O O Hf O Hf O Hf O O Hf O Hf O O O O O O Hf O O O O Hf Hf Hf O O O O O Hf O Hf O O O Hf Hf Hf O O Hf O Hf O O O O O O O O Sc Sc O Ba O O Ba O Ba Ba O Sc Sc O O", "tags": "010101000100110001111001111100000010100001110011001100111000000011110011212111122111122221111111211112222122122221112211222111121211211221221121111111111111111111", "positions_angstrom": [[1.491, 1.993, 8.654], [9.991, 1.88, 10.282], [9.067, 2.102, 5.148], [5.653, 8.194, 11.507], [9.126, 8.83, 7.306], [2.209, 2.65, 12.319], [10.117, 4.784, 8.03], [3.852, 3.66, 6.317], [1.049, 8.034, 7.373], [4.911, 8.724, 10.094], [8.272, 7.332, 5.306], [5.706, 0.946, 7.875], [7.212, 2.106, 9.635], [0.294, 10.156, 8.838], [5.2, 6.271, 6.932], [8.322, 10.027, 5.111], [3.523, 3.583, 7.877], [0.71, 0.964, 9.645], [2.023, 4.245, 11.766], [0.16, 3.814, 11.983], [9.48, 9.553, 11.37], [2.605, 4.09, 5.405], [10.39, 8.672, 8.309], [1.658, 0.583, 10.916], [3.18, 7.658, 12.797], [6.73, 3.065, 10.864], [7.894, 9.838, 11.127], [9.704, 3.436, 10.709], [1.323, 4.971, 5.78], [8.034, 4.657, 5.502], [4.728, 7.453, 5.926], [4.507, 6.543, 8.379], [7.152, 0.854, 8.626], [3.943, 8.838, 6.222], [2.872, 7.185, 10.101], [4.949, 4.838, 6.228], [9.992, 4.562, 9.596], [9.481, 3.463, 7.326], [6.614, 1.457, 5.43], [8.233, 0.871, 7.407], [0.058, 4.29, 5.04], [7.548, 10.123, 9.564], [3.58, 4.698, 12.163], [3.928, 7.953, 9.085], [1.112, 4.947, 7.408], [1.286, 8.006, 5.76], [5.951, 2.495, 12.135], [3.668, 2.005, 10.127], [4.82, 10.1, 5.795], [6.773, 6.34, 7.193], [8.247, 3.636, 11.387], [10.03, 7.725, 9.577], [9.26, 3.594, 5.709], [5.319, 1.043, 6.285], [2.754, 2.911, 9.117], [1.435, 5.81, 11.877], [2.96, 1.446, 11.507], [9.29, 6.03, 7.391], [9.034, 8.709, 5.681], [0.013, 8.662, 5.032], [8.076, 6.075, 6.309], [2.578, 8.879, 5.372], [1.52, 6.485, 5.283], [8.101, 0.973, 5.784], [7.591, 0.41, 12.26], [2.197, 7.218, 11.642], [10.012, 8.006, 11.194], [1.038, 8.319, 11.625], [3.565, 8.89, 7.801], [4.25, 2.17, 5.889], [5.353, 9.094, 12.811], [5.931, 4.241, 10.13], [6.887, 5.422, 23.262], [0.966, 6.604, 17.186], [4.175, 5.659, 23.361], [3.927, 7.661, 17.156], [3.704, 5.789, 17.982], [3.29, 9.514, 21.218], [8.708, 6.878, 16.121], [4.291, 1.756, 23.401], [8.199, 0.308, 23.403], [4.463, 1.038, 17.876], [7.294, 1.725, 17.564], [8.604, 5.571, 19.563], [3.855, 0.578, 12.477], [6.956, 7.35, 22.575], [1.393, 3.615, 21.792], [5.253, 7.372, 23.794], [10.473, 3.54, 23.381], [0.018, 5.455, 14.646], [3.209, 8.017, 15.401], [7.439, 3.198, 15.788], [7.469, 9.504, 16.63], [0.589, 8.072, 18.491], [8.09, 1.442, 20.848], [2.455, 0.884, 19.698], [9.549, 9.13, 23.197], [9.148, 7.415, 18.755], [1.79, 5.123, 18.606], [1.623, 10.125, 14.047], [7.469, 7.706, 17.383], [8.015, 8.108, 23.968], [8.302, 6.232, 21.43], [9.165, 5.159, 22.955], [5.682, 2.006, 21.968], [3.984, 10.032, 19.332], [2.705, 2.166, 22.319], [4.885, 5.446, 21.546], [6.795, 6.408, 18.97], [2.321, 5.072, 22.798], [2.97, 0.048, 23.561], [8.474, 9.063, 21.486], [6.377, 3.928, 21.813], [5.587, 3.964, 16.178], [1.423, 6.805, 20.004], [2.411, 3.956, 20.095], [10.248, 6.819, 23.441], [4.164, 8.986, 23.031], [3.44, 9.411, 13.879], [5.953, 0.277, 16.586], [4.622, 3.707, 23.876], [5.483, 0.067, 23.521], [8.01, 3.346, 22.86], [5.18, 3.406, 19.113], [5.211, 9.052, 17.846], [6.696, 2.024, 19.393], [7.477, 3.904, 20.135], [9.376, 1.851, 22.738], [7.803, 4.652, 17.42], [0.197, 0.402, 23.348], [5.758, 6.76, 16.581], [5.708, 5.015, 17.869], [6.819, 0.166, 21.895], [9.712, 5.136, 16.467], [9.488, 3.138, 16.041], [2.868, 7.4, 23.257], [1.678, 0.27, 21.828], [2.698, 8.66, 18.446], [1.285, 6.877, 22.049], [5.79, 8.82, 21.628], [0.319, 1.847, 21.219], [10.438, 5.075, 21.32], [0.827, 8.846, 22.164], [5.798, 0.356, 19.995], [9.359, 6.933, 12.181], [5.415, 6.612, 11.595], [7.238, 8.379, 11.276], [9.33, 5.187, 13.16], [5.888, 0.806, 13.238], [10.222, 4.74, 18.505], [5.175, 5.603, 14.056], [6.817, 1.464, 14.972], [7.791, 4.521, 14.298], [0.35, 8.098, 14.988], [0.159, 9.616, 17.456], [10.381, 1.14, 13.194], [10.378, 1.593, 18.054], [4.782, 10.415, 15.017], [3.316, 2.5, 18.77], [4.432, 5.311, 10.484], [2.009, 3.383, 17.603], [2.283, 4.151, 10.078]]}, "structure_after_r2SCAN": {"cell_angstrom": [10.5, 10.5, 29.0], "elements": "O O O Si O O Si Si O O O O O O Si O O Si Si O O O Si O O Si Si Si Si O O O Si Si O O O O O O O O O Si O Si O O O O O O Si Si Si O Si O Si O Si O O Si O Si Si O O O O O O O Hf Hf O O O Hf O O O Hf O Hf Hf O O O O Hf O Hf O O Hf O Hf O Hf O O Hf O Hf O O O O O O Hf O O O O Hf Hf Hf O O O O O Hf O Hf O O O Hf Hf Hf O O Hf O Hf O O O O O O O O Sc Sc O Ba O O Ba O Ba Ba O Sc Sc O O", "tags": "010101000100110001111001111100000010100001110011001100111000000011110011212111122111122221111111211112222122122221112211222111121211211221221121111111111111111111", "positions_angstrom": [[1.491, 1.993, 8.654], [9.978, 1.869, 10.252], [9.067, 2.102, 5.148], [5.702, 8.182, 11.459], [9.126, 8.83, 7.306], [2.238, 2.656, 12.294], [10.117, 4.784, 8.03], [3.852, 3.66, 6.317], [1.049, 8.034, 7.373], [4.938, 8.72, 10.062], [8.272, 7.332, 5.306], [5.706, 0.946, 7.875], [7.224, 2.108, 9.617], [0.303, 10.156, 8.816], [5.2, 6.271, 6.932], [8.322, 10.027, 5.111], [3.523, 3.583, 7.877], [0.705, 0.959, 9.641], [2.041, 4.248, 11.736], [0.185, 3.794, 11.946], [9.512, 9.58, 11.319], [2.605, 4.09, 5.405], [10.39, 8.672, 8.309], [1.673, 0.583, 10.887], [3.211, 7.668, 12.72], [6.744, 3.107, 10.811], [7.924, 9.843, 11.094], [9.72, 3.419, 10.685], [1.323, 4.971, 5.78], [8.034, 4.657, 5.502], [4.728, 7.453, 5.926], [4.507, 6.543, 8.379], [7.152, 0.854, 8.626], [3.943, 8.838, 6.222], [2.868, 7.183, 10.06], [4.949, 4.838, 6.228], [10.01, 4.566, 9.592], [9.481, 3.463, 7.326], [6.614, 1.457, 5.43], [8.233, 0.871, 7.407], [0.058, 4.29, 5.04], [7.543, 10.108, 9.532], [3.598, 4.704, 12.113], [3.934, 7.954, 9.079], [1.112, 4.947, 7.408], [1.286, 8.006, 5.76], [5.948, 2.572, 12.078], [3.679, 2.022, 10.098], [4.82, 10.1, 5.795], [6.773, 6.34, 7.193], [8.263, 3.656, 11.34], [10.033, 7.712, 9.557], [9.26, 3.594, 5.709], [5.319, 1.043, 6.285], [2.746, 2.914, 9.108], [1.447, 5.807, 11.845], [2.964, 1.447, 11.469], [9.29, 6.03, 7.391], [9.034, 8.709, 5.681], [0.013, 8.662, 5.032], [8.076, 6.075, 6.309], [2.578, 8.879, 5.372], [1.52, 6.485, 5.283], [8.101, 0.973, 5.784], [7.607, 0.442, 12.187], [2.207, 7.213, 11.599], [10.027, 8.032, 11.167], [1.06, 8.323, 11.578], [3.565, 8.89, 7.801], [4.25, 2.17, 5.889], [5.396, 9.087, 12.748], [5.985, 4.275, 10.022], [6.882, 5.583, 23.042], [1.034, 6.706, 16.978], [4.169, 5.82, 23.142], [4.034, 7.774, 17.018], [3.802, 5.921, 17.85], [3.278, 9.68, 21.0], [8.797, 6.922, 15.88], [4.286, 1.918, 23.181], [8.193, 0.469, 23.184], [4.487, 1.158, 17.66], [7.341, 1.81, 17.409], [8.712, 5.682, 19.398], [3.912, 0.579, 12.373], [6.951, 7.511, 22.355], [1.387, 3.776, 21.572], [5.248, 7.533, 23.574], [10.467, 3.701, 23.161], [0.099, 5.399, 14.495], [3.267, 8.066, 15.28], [7.467, 3.259, 15.668], [7.521, 9.569, 16.42], [0.676, 8.197, 18.258], [8.104, 1.606, 20.635], [2.442, 1.022, 19.448], [9.544, 9.291, 22.977], [9.249, 7.476, 18.516], [1.865, 5.25, 18.377], [1.682, 10.176, 13.922], [7.593, 7.768, 17.162], [8.01, 8.269, 23.748], [8.296, 6.393, 21.21], [9.16, 5.32, 22.735], [5.677, 2.167, 21.748], [3.992, 10.175, 19.133], [2.7, 2.327, 22.099], [4.88, 5.607, 21.327], [6.889, 6.538, 18.774], [2.315, 5.233, 22.578], [2.964, 0.21, 23.341], [8.469, 9.224, 21.266], [6.371, 4.089, 21.593], [5.63, 4.043, 16.082], [1.45, 6.923, 19.791], [2.4, 4.043, 19.858], [10.243, 6.98, 23.221], [4.159, 9.147, 22.811], [3.492, 9.448, 13.785], [6.013, 0.353, 16.447], [4.617, 3.868, 23.656], [5.477, 0.228, 23.301], [8.004, 3.507, 22.64], [5.184, 3.526, 18.952], [5.27, 9.188, 17.701], [6.708, 2.168, 19.211], [7.478, 4.061, 19.905], [9.371, 2.012, 22.518], [7.877, 4.746, 17.234], [0.192, 0.563, 23.128], [5.838, 6.862, 16.409], [5.779, 5.14, 17.755], [6.813, 0.327, 21.675], [9.768, 5.154, 16.31], [9.525, 3.14, 15.867], [2.863, 7.561, 23.037], [1.673, 0.431, 21.608], [2.753, 8.769, 18.251], [1.279, 7.038, 21.83], [5.784, 8.982, 21.408], [0.309, 2.007, 20.986], [10.402, 5.214, 21.069], [0.821, 9.007, 21.944], [5.798, 0.516, 19.793], [9.388, 6.979, 12.173], [5.456, 6.603, 11.526], [7.286, 8.373, 11.238], [9.339, 5.189, 13.065], [5.91, 0.858, 13.157], [10.302, 4.795, 18.315], [5.176, 5.666, 14.019], [6.86, 1.536, 14.836], [7.803, 4.569, 14.169], [0.426, 8.054, 14.732], [0.198, 9.745, 17.257], [10.416, 1.289, 13.403], [10.37, 1.702, 18.062], [4.822, 10.492, 14.888], [3.34, 2.628, 18.518], [4.459, 5.3, 10.438], [2.093, 3.564, 17.328], [2.271, 4.158, 10.048]]}, "run_times": ["melt and quench of 2 cells with the learned potential PET-MAD, 64 runs (162 atoms): 1,989 to 7,762 s each on 4 vCPUs (AMD EPYC, Intel Xeon).", "r²SCAN relaxation, 128 runs (162 atoms): 109 to 644 s each on 16 vCPUs (AMD EPYC, Intel Xeon).", "HSE06 single point, 4 runs (162 atoms): 524 to 730 s each on 16 vCPUs (AMD EPYC)."]}